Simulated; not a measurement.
{"formula": "CuBr2", "space_group": "C2/m", "property": "magnetic ground state among collinear orders", "method": {"name": "r²SCAN+rVV10", "program": "dft", "known_error": "On insulators without a U in our tests, it told rightly whether a magnet has a net moment or is an antiferromagnet in 124 of 135, missed measured ordered moments by 0.4 μB on average, and gave an order to 9 of 22 that really have none. Its competing phases and elements may have used any of our builds. Put on one zero, their energies agreed within 0.13 meV per atom in nine of ten, but about one magnetic run in fifty ended in another state."}, "notes": ["The moments are spins alone, and a site's is that within a sphere whose radius is about 0.4 of its atom's shortest bond.", "A label such as Br1 counts that element's sites, in the structure's order.", "A crystal with this formula and space group has been made, but this one began from another, predicted structure, and needn't have the same arrangement of atoms.", "r²SCAN binds monovalent Cu in halides too weakly against divalent Cu and the metal, by 0.3 to 0.5 eV for each Cu atom in our tests against measurement. So it makes the real CuCl, CuBr and CuI unstable, and halides with less Cu too stable.", "Without a U, the gap in r²SCAN+rVV10 of a compound with moments on an open d shell can be several times too narrow."], "caution": "Some of these results are doubtful; see the notes after them.", "structure": {"cell": {"a": 13.17, "b": 3.489, "c": 9.089, "beta": 132.52}, "sites": [["Cu", "4i", 0.2048, 0, 0.274], ["Br", "4i", 0.1881, 0, 0.7613], ["Br", "4i", 0.4221, 0, 0.7229]], "relaxed_in": "r²SCAN+rVV10", "starting_structure": "a calculated one from the Alexandria database"}, "values": {"magnetic_order": "antiferromagnetic", "kind_of_order_is_decided_in_this_method": true, "net_moment_μB_per_formula_unit": 0.0, "site_moments_μB": {"Cu": [0.47, -0.47], "Br1": [0.18, -0.18], "Br2": [0.16, -0.16]}, "list_of_orders": [{"order": "spins opposed in none of the Cu–Cu pairs at 3.48 Å, all at 3.82 Å, none at 4.20 Å and none at 5.95 Å", "energy_meV_per_magnetic_atom": -15.2}, {"order": "the ground state's order (spins opposed in none of the Cu–Cu pairs at 3.48 Å, all at 3.82 Å, all at 4.20 Å and none at 5.95 Å)", "energy_meV_per_magnetic_atom": -15.2}, {"order": "spins opposed in none of the Cu–Cu pairs at 3.48 Å, none at 3.82 Å, none at 4.20 Å and all at 5.95 Å", "energy_meV_per_magnetic_atom": -15.0}, {"order": "spins opposed in none of the Cu–Cu pairs at 3.48 Å, none at 3.82 Å, all at 4.20 Å and all at 5.95 Å", "energy_meV_per_magnetic_atom": -15.0}, {"order": "parallel spins", "energy_meV_per_magnetic_atom": 0}, {"order": "spins opposed in all of the Cu–Cu pairs at 3.48 Å, half at 3.82 Å, none at 4.20 Å and none at 5.95 Å", "energy_meV_per_magnetic_atom": 4.8}]}, "ground_state": {"method": "r²SCAN+rVV10", "program": "dft", "energy_above_hull_meV_per_atom": 26}, "notes_on_the_results": {"notes": ["By their coarse meshes of k-points, the list's energies can be several meV off.", "The crystal lies 26 meV per atom above another structure of this formula, a measured one (COD 8101226) in space group C2/m too but with its atoms arranged differently.", "Spins are parallel out to 3.49 Å, and opposed in all of the Cu–Cu pairs at 3.84 Å and in all at 4.19 Å.", "This is the lowest state found from 18 collinear starts. The list's distances and energies, per Cu, are from rougher runs with fewer k-points, on the structure relaxed from parallel spins. With the two compared states relaxed and with the full k-points, this state lies 18.1 meV per Cu below parallel spins. The list leaves out further states, from −0.3 up. In the list, the state at 0 is a metal."]}}